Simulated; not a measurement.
{"formula": "SrCN2", "space_group": "R-3m", "property": "relaxed structure and ground state", "method": {"name": "PBE0", "program": "dft", "in_general": "The crystal is relaxed with density functional theory in a plane-wave PAW code, using PBE0, a hybrid functional with a quarter of exact exchange, with spin. DFT starts from a learned potential's guess (PET-MAD or PET-OMat) where that lies near the starting structure, and from the starting structure too where the guess goes far. A few collinear magnetic orders are tried wherever a moment survives, and the relaxation keeps the starting symmetry unless such an order lowers it. All this is at 0 K, for perfectly ordered crystals, without zero-point energy, spin–orbit coupling, a Hubbard U or long-range dispersion forces. Here r²SCAN relaxes each crystal first and searches its magnetic orders. PBE0 then relaxes it again on a coarser k-mesh, and its energy is corrected to the usual mesh by the change that r²SCAN shows between the two. In HSE06, where we tested it, that leaves an error of about 2 meV per atom in an insulator, and up to 20 in a metal. Where both functionals give a crystal no moments and a gap of over 0.15 eV, and r²SCAN shows that the coarser mesh displaces its structure, that is corrected in the same way."}, "values": {"volume_Å3_per_atom": 17.24, "density_g_per_cm3": 3.07, "formation_energy_eV_per_atom": -0.876, "band_gap_eV": 5.09, "least_direct_gap_eV": 6.09, "magnetic_order": "none"}, "structure": {"cell": {"a": 3.983, "c": 15.055}, "sites": [["Sr", "3a", 0, 0, 0], ["C", "3b", 0, 0, 0.5], ["N", "6c", 0, 0, 0.4186]], "relaxed_in": "PBE0", "starting_structure": "a measured one from the Crystallography Open Database", "before_relaxation": {"space_group": "R-3m", "cell": {"a": 3.973, "c": 15.028}, "sites": [["Sr", "3a", 0, 0, 0], ["C", "3b", 0, 0, 0.5], ["N", "6c", 0, 0, 0.418]]}}, "measured": ["Measured at an unlisted temperature: a = 3.973 Å and c = 15.028 Å (Liao and Dronskowski, Acta Crystallographica E, 2004; COD 2204347). The relaxed volume is 0.7% larger. In the measured cell, the relaxed fractional coordinates put every atom within 0.01 Å of its measured place."], "notes_on_the_results": {"notes": ["Relaxed SrCN₂: space group R-3m, 4 atoms in the primitive cell, 17.24 Å³ per atom, 3.07 g/cm³", "Neighbours: Sr has 6 N at 2.63 Å [SrN₆ octahedron, angles 82 to 98°]. C has 2 N at 1.22 Å (180° apart). N has 1 C at 1.22 Å and 3 Sr at 2.63 Å. The shortest Sr–Sr distance is 3.98 Å.", "Formation energy: −0.876 eV per atom, from fcc Sr (space group Fm-3m), graphite (space group P6_3/mmc) and N₂ molecules.", "Magnetism: no moments.", "r²SCAN had relaxed the crystal to 17.19 Å³ per atom.", "Band gap (PBE0): 5.09 eV, indirect, from the zone-boundary point k = (0, 0, 1.5) to Γ. The least direct gap is 6.09 eV, at a point near k = (0.02, 0, 0.67). On this structure r²SCAN's gap is 3.52 eV, and its least direct gap is 4.47 eV. Here k is in the reciprocal axes of the conventional cell."]}, "run_times": {"this_calculation": ["r²SCAN single point, 4 runs (4 atoms): from 3 s to 4 s (both of those: 675 k-points) on 4 vCPUs, summing to 14 s.", "r²SCAN relaxation (4 atoms, 196 k-points, 6 steps): 7 s on 4 vCPUs (Intel Xeon 6975P-C).", "PBE0 relaxation (4 atoms, 49 k-points, 4 steps): 11 s on 16 vCPUs (Intel Xeon).", "r²SCAN single point with band energies, 3 runs (4 atoms, 196 k-points): from 3 s (bands at 13 k-points) to 4 s (bands at 99 k-points) on 4 vCPUs (AMD EPYC), summing to 10 s.", "PBE0 single point with band energies (4 atoms, 108 k-points, bands at 2 k-points): 5 s on 16 vCPUs (AMD EPYC).", "Together these used 6.3 vCPU-minutes."]}}